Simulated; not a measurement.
{"formula": "Sr3Al2As4", "space_group": "C2/c", "property": "band gap's change with temperature", "method": {"name": "the non-adiabatic theory of Allen, Heine and Cardona, with r²SCAN's electrons and harmonic phonons from displaced atoms in a supercell, and a learned potential's thermal expansion", "program": "VASP 6.6.1, with our DFT code for the Born charges, the electronic permittivity and the expansion's effect on the gap; UPET 0.3.1 for the learned potentials; phonopy 4.13.0 to test the phonons; and our own scripts for the force constants, the longest polar waves, Fröhlich's estimate and the expansion", "known_error": "In our tests on tetrahedral group IV, III–V and II–VI semiconductors, 12 slopes near 300 K were typically 12% off measurement, mostly too gentle, and 15 zero-point shifts 40% off (most against the values in Miglio et al., arXiv:2011.12765), mostly too large in size, but other crystals may err far more: in LiH the method missed nearly all of the gap's measured fall from 0 to 300 K."}, "notes": ["Each shift, and each change of the cell, is from the static crystal, whose atoms are at rest. A band edge's shift is positive upward in energy. The edges' wave vectors are the ground state's, and a real or warm crystal may order its valleys otherwise. Excitons, spin–orbit coupling and the phonons' anharmonicity are left out.", "The thermal expansion is by the quasi-harmonic approximation to first order, in the learned potential PET-OMAD, on a structure that the potential relaxed and DFT didn't. Its strains are put on the cell that is given, and DFT gives their effect on the gap.", "Such potentials' expansions are typically 10 to 20% off measurement, and sometimes far more, and they often err on which axis expands more.", "The phonons were calculated in one supercell, of 72 atoms and with one wave vector for its electrons, and interpolated to a mesh of 10×10×12, with a correction for longer polar waves.", "A broadening of the levels by 20 meV leaves the polar phonons' part of the slope unsure by about 20%, and usually too steep.", "The vibrations are calculated without rVV10, in the cell that was relaxed with it.", "Fröhlich's binding, αħω, is what the field of the polar phonons alone would give a carrier at its band edge, and is only for comparison. Its mass is the square of the mean of √m over directions and over the edge's bands, a polar phonon's energy from the edge.", "The gap at 300 K is the ground state's gap plus the shift, so it has that gap's error.", "The remaining notes are on the crystal's structure and ground state.", "The gap in r²SCAN+rVV10 is typically 20 to 30% too narrow, by our tests."], "values": {"slope_at_300_K_meV_per_K": -0.21, "zero_point_shift_meV": -68, "shift_at_300_K_meV": -104, "change_from_0_to_300_K_meV": -36, "band_gap_at_300_K_in_r²SCAN+rVV10_eV": 1.38, "by_vibrations_at_a_fixed_lattice": {"slope_at_300_K_meV_per_K": -0.31, "zero_point_shift_meV": -76, "shift_at_300_K_meV": -138}, "by_thermal_expansion": {"slope_at_300_K_meV_per_K": 0.1, "zero_point_shift_meV": 8, "shift_at_300_K_meV": 35}, "valence_edge_at_a_fixed_lattice": {"at": "Γ", "slope_at_300_K_meV_per_K": 0.1, "zero_point_shift_meV": 33, "shift_at_300_K_meV": 52}, "conduction_edge_at_a_fixed_lattice": {"at": "Γ", "slope_at_300_K_meV_per_K": -0.21, "zero_point_shift_meV": -43, "shift_at_300_K_meV": -86}, "frohlich_coupling": {"hole": 0.89, "electron": 1.2}, "frohlich_binding_meV": {"hole": 22, "electron": 31}, "frohlich_mass_m_e": {"hole": 0.42, "electron": 0.78}, "mean_electronic_permittivity": 8.0, "mean_static_permittivity": 15.1, "mean_polar_phonon_meV": 24, "mean_phonon_meV": 21, "rms_displacement_along_one_axis_pm": {"Al": {"0 K": 5.2, "300 K": 9.1}, "As": {"0 K": 4.3, "300 K": 9.2}, "Sr": {"0 K": 4.6, "300 K": 10.7}}, "volume_change_in_a_learned_potential_percent": {"0 K": 0.48, "300 K": 1.46}, "axes_change_at_300_K_in_a_learned_potential_percent": {"a": 0.23, "b": 0.35, "c": 0.88}}, "structure": {"cell": {"a": 13.5, "b": 10.442, "c": 6.806, "beta": 90.48}, "sites": [["Sr", "4e", 0, 0.0982, 0.25], ["Sr", "8f", 0.1221, 0.3704, 0.5381], ["Al", "8f", 0.205, 0.1234, 0.9189], ["As", "8f", 0.116, 0.3245, 0.0245], ["As", "8f", 0.159, 0.0822, 0.5741]], "relaxed_in": "r²SCAN+rVV10", "starting_structure": "a calculated one from the Materials Project"}, "ground_state": {"method": "r²SCAN+rVV10", "program": "our DFT code", "energy_above_hull_meV_per_atom": 0, "band_gap_eV": 1.48, "magnetic_order": "none"}, "notes_on_the_results": {"notes": ["A second learned potential, PET-MAD, gives its own expansion, likewise of a structure that it relaxed, which moves the gap by +8 meV at 0 K and +38 meV at 300 K, with a slope of +0.118 meV/K.", "Halving that mesh moves the shifts at 0 and 300 K by 14 and 3 meV, and the slope by 0.05 meV/K.", "In VASP's runs for the vibrations, the gap between the wave vectors of the ground state's edges is 1.51 eV before any shift."]}, "run_times": {"this_property": ["Our DFT code, r²SCAN single point (18 atoms, 50 k-points): 21 s on 4 vCPUs (AMD EPYC).", "Our DFT code, r²SCAN DFPT permittivity and Born charges with their ground state (18 atoms, 50 k-points, further k-points of its own for the field's response): 3.0 min on 16 vCPUs (AMD EPYC).", "The learned potential PET-OMAD, relaxation, and quasi-harmonic phonons in supercells (18-atom unit cell): 93 s on 16 vCPUs (AMD EPYC).", "Our DFT code, r²SCAN+rVV10 single point, 7 runs (18 atoms, 90 k-points): 10 to 13 s each on 16 vCPUs (AMD EPYC), summing to 81 s.", "Our DFT code, r²SCAN+rVV10 single point with band energies, 7 runs (18 atoms, 24 k-points, bands at 29 k-points): 10 to 14 s each on 16 vCPUs (AMD EPYC), summing to 78 s.", "The learned potential PET-MAD, relaxation, and quasi-harmonic phonons in supercells (18-atom unit cell): 2.1 min on 16 vCPUs (AMD EPYC).", "Our DFT code, r²SCAN+rVV10 single point with band energies (18 atoms, 24 k-points, bands at 15 k-points): 9 s on 16 vCPUs (AMD EPYC)."]}}